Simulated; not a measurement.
{"formula": "Cd5SeS4", "space_group": "R3m", "property": "quasiparticle band gap", "method": {"name": "G₀W₀ from r²SCAN, without phonons or spin–orbit coupling, but for the values that name the coupling", "program": "dft", "known_error": "In our tests on 44 semiconductors without heavy atoms, none an oxide, G₀W₀ from r²SCAN missed the measured band gap by 0.15 eV on average, and was more often too wide."}, "notes": ["For the gap with spin–orbit coupling, each band edge is moved as the coupling moves it in r²SCAN.", "The DFT code gives the quasiparticle levels, and our own scripts extrapolate them in plane waves and k-points and interpolate them onto a denser mesh of k-points."], "structure": {"cell": {"a": 4.171, "c": 51.13}, "sites": [["Cd", "3a", 0, 0, 0], ["Cd", "3a", 0, 0, 0.1965], ["Cd", "3a", 0, 0, 0.3987], ["Cd", "3a", 0, 0, 0.5955], ["Cd", "3a", 0, 0, 0.7976], ["Se", "3a", 0, 0, 0.6471], ["S", "3a", 0, 0, 0.0494], ["S", "3a", 0, 0, 0.2461], ["S", "3a", 0, 0, 0.4483], ["S", "3a", 0, 0, 0.8472]], "relaxed_in": "r²SCAN+rVV10", "starting_structure": "a calculated one from the Alexandria database"}, "values": {"band_gap_eV": 1.99, "gap_type": "direct", "valence_top_at": "Γ", "conduction_bottom_at": "Γ", "least_direct_gap_eV": 1.99, "numerical_error_eV": 0.07, "quasiparticle_weight_at_valence_top": 0.77, "quasiparticle_weight_at_conduction_bottom": 0.81, "gap_between_the_same_states_in_r²SCAN_eV": 1.21, "gap_between_the_same_states_with_bare_exchange_eV": 7.1, "band_gap_with_spin_orbit_eV": 1.89, "least_direct_gap_with_spin_orbit_eV": 1.89}, "ground_state": {"method": "r²SCAN+rVV10", "program": "dft", "energy_above_hull_meV_per_atom": 7, "band_gap_eV": 1.16, "magnetic_order": "none"}, "notes_on_the_results": {"notes": ["G₀W₀ starts from r²SCAN without rVV10, whose gap on this structure is 1.21 eV.", "On 49 k-points, with the screening and the empty bands cut off at 100 eV, G₀W₀'s gap is an unconverged 1.77 eV. Extrapolating the mesh, from 25 and 49 points, changes that by +0.04 eV. Extrapolating the basis, by runs with harder PAW files and cutoffs of up to 260 eV on a coarser mesh, and by a remainder that is fitted to higher cutoffs in small cells, changes it by +0.18 eV. The numerical error is about ±0.07 eV, mostly from the basis."]}, "run_times": {"this_property": ["G₀W₀@r²SCAN quasiparticle energies with their ground state, 4 runs (10 atoms): from 10 s (4 k-points, 653 bands, 100 eV screening cutoff) to 52 s (25 k-points, 653 bands, 100 eV screening cutoff) on 4 vCPUs (AMD EPYC), summing to 1.8 min.", "G₀W₀@r²SCAN quasiparticle energies with their ground state, 2 runs (10 atoms): 34 s (4 k-points, 2,514 bands, 260 eV screening cutoff) and 37 s (49 k-points, 653 bands, 100 eV screening cutoff) on 16 vCPUs (AMD EPYC).", "r²SCAN+rVV10 single point with band energies (10 atoms, 49 k-points, bands at 7 k-points): 9 s on 4 vCPUs (AMD EPYC).", "r²SCAN single point, 2 runs (10 atoms): 6 s (49 k-points) and 14 s (196 k-points) on 4 vCPUs.", "r²SCAN single point with band energies, 2 runs (10 atoms, 49 k-points): 8 s (bands at 3 k-points) and 13 s (bands at 28 k-points) on 4 vCPUs.", "r²SCAN+SOC single point with band energies (10 atoms, 49 k-points, with a search for the band edges over many further k-points): 12 s on 16 vCPUs (AMD EPYC).", "Together these used 33 vCPU-minutes."]}}